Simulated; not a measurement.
{"formula": "BaLa2MnS5", "space_group": "I4/mcm", "property": "pair of antisites", "of": {"defect": "Ba and La on each other's sites", "charge": 0}, "method": {"name": "r²SCAN supercell, relaxed in a fixed cell", "program": "dft", "known_error": "It wasn't checked against measurement; in our tests larger cells changed it by up to 0.52 eV, and may change it by more where the two atoms aren't neighbours or leave their sites."}, "notes": ["Two nearby atoms of unlike elements, from among Ba, La and Mn, were exchanged in an antiferromagnetic supercell of 72 atoms that repeats every 11.3 Å, and all atoms were relaxed in the fixed cell.", "Only the neutral defect was calculated, though in a crystal with a gap a charged one may cost less.", "The remaining notes are on the crystal's structure and ground state.", "r²SCAN can choose the wrong magnetic order, or give one to a crystal that really has none."], "caution": "The crystal's structure or ground state is in some doubt; see the notes after the results.", "values": {"energy_to_exchange_two_nearby_atoms_eV": 1.25}, "structure": {"cell": {"a": 8.023, "c": 13.817}, "sites": [["Ba", "4a", 0, 0, 0.25], ["La", "8h", 0.1627, 0.6627, 0], ["Mn", "4b", 0, 0.5, 0.25], ["S", "4c", 0, 0, 0], ["S", "16l", 0.1514, 0.6514, 0.3646]], "relaxed_in": "r²SCAN", "starting_structure": "a measured one from the Crystallography Open Database"}, "ground_state": {"method": "r²SCAN", "program": "dft", "energy_above_hull_meV_per_atom": 0, "magnetic_order": "antiferromagnetic"}, "notes_on_the_results": {"notes": ["The cheapest pair that stays exchanged is Ba–La (4.58 Å), whose exchange takes 1.25 eV.", "The mean distance to the atoms that were nearest to each site goes from 3.44 to 3.33 Å with La on Ba's site (10 S, which end at 2.98 to 3.92 Å) and from 3.03 to 3.14 Å with Ba on La's site (8 S, which end at 2.95 to 3.26 Å). Those atoms are each site's nearest before the swap, and needn't be so afterwards. The only distance that shortens by 0.4 Å or more, to under 3.6 Å, is La–S, from 3.45 to 2.98 Å.", "The crystal's gap in r²SCAN is 1.59 eV, and the swap leaves no level deep in it, and no free electrons or holes.", "A learned potential (PET-OMat) gave DFT its first guesses. It also pushed the atoms around this pair to look for other minima, and the lowest that it reached in that way led DFT to the same energy as another starting structure. Also relaxed: Ba–Mn (7.99 Å) from a pushed guess, 4.29 eV higher; Ba–Mn (7.99 Å) from its first guess, 5.14 eV higher. Ba–Mn (4.01 Å) doesn't count, since on relaxing one of the two atoms goes back to its own site. A further pair was relaxed only with that potential, which puts La–Mn (3.92 Å) higher, though it can misrank them.", "The remaining notes are on the crystal's structure and ground state.", "Without a U, the gap in r²SCAN of a compound with moments on an open d shell can be several times too narrow."]}, "run_times": {"this_property": ["The learned potential PET-OMat, relaxations of a supercell with an antisite pair, 2 runs (72 atoms): 46 s (3 defect positions) and 47 s (1 defect position) on 16 vCPUs (AMD EPYC).", "r²SCAN relaxation in a fixed cell, 8 runs (72 atoms, 4 k-points, spin-polarised): from 46 s (5 steps) to 2.0 min (19 steps) on 16 vCPUs (AMD EPYC), summing to 11 min.", "r²SCAN single point, 5 runs (72 atoms, spin-polarised): from 30 s (4 k-points) to 65 s (8 k-points) on 16 vCPUs (AMD EPYC), summing to 3.7 min.", "r²SCAN single point, 2 runs (18 atoms, spin-polarised): 17 s (16 k-points) and 23 s (32 k-points) on 4 vCPUs (AMD EPYC).", "Together these used 4.3 vCPU-hours.", "Its runs, timed or not, include those on the perfect crystal."]}}